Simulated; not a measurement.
{"formula": "YTa4C4", "space_group": "I4/m", "property": "relaxed structure and formation energy", "method": {"name": "r²SCAN", "program": "dft", "known_error": "On alloys and other crystals with few anions or none in our tests, it missed measured formation enthalpies by 0.05 eV per atom and volumes by 1.5% on average. Its competing phases and elements may have used any of our builds. Put on one zero, their energies agreed within 0.13 meV per atom in nine of ten, but about one magnetic run in fifty ended in another state."}, "notes": ["A learned potential took the relaxation's first steps, and DFT finished it. No distortion of lower symmetry was looked for, except any that an order of spins or orbitals brings, so the crystal may be unstable against one.", "The values with spin–orbit coupling rest on a further run, with no atom moved. All the others leave it out.", "The hull is built from a list of measured and predicted phases of these elements, in the same method. Most of those were relaxed by a learned potential and then loosely by DFT, which in a few left the potential's cell as it was.", "In our tests the cohesive energies of 22 transition metals missed by 0.4 eV per atom on average, and a compound carries its elements' errors in proportion.", "The states at the Fermi level are averaged over about 0.1 eV.", "The formation energy is relative to hcp Y (ferromagnetic in r²SCAN, unlike the real metal; the moments lower that metal by about 40 meV per Y atom), bcc Ta and graphite.", "Our list of phases has no other structure of this formula, so none was compared."], "structure": {"cell": {"a": 7.323, "c": 4.416}, "sites": [["Y", "2a", 0, 0, 0], ["Ta", "8h", 0.177, 0.3837, 0], ["C", "8h", 0.1036, 0.6876, 0]], "relaxed_in": "r²SCAN", "before_relaxation": {"source": "a guess, made by putting other elements into another crystal's structure, and relaxing or resizing it with learned potentials", "space_group": "I4/m", "cell": {"a": 7.332, "c": 4.414}, "sites": [["Y", "2a", 0, 0, 0], ["Ta", "8h", 0.1717, 0.3838, 0], ["C", "8h", 0.1108, 0.6862, 0]]}}, "values": {"formation_energy_eV_per_atom": -0.682, "energy_above_hull_meV_per_atom": 0, "cohesive_energy_eV_per_atom": 8.06, "band_gap_eV": 0.0, "states_at_fermi_level_per_eV_per_atom": 0.21, "unenhanced_sommerfeld_coefficient_mJ_per_K2_per_mol_of_atoms": 0.5, "density_g_per_cm3": 12.07, "volume_Å3_per_atom": 13.16, "magnetic_order": "none", "formation_energy_with_spin_orbit_eV_per_atom": -0.679, "band_gap_with_spin_orbit_eV": 0.0, "states_at_fermi_level_with_spin_orbit_per_eV_per_atom": 0.21, "dimensions_of_bonding": 3, "is_polar": false, "nearest_neighbours_Å": {"Ta–C": 2.12, "Y–C": 2.41}, "neighbours": {"Y": "4 C at 2.41 Å and 12 Ta (4 at 3.09 and 8 at 3.35 Å)", "Ta": "5 C at 2.12 to 2.29 Å, 3 Y (1 at 3.09 and 2 at 3.35 Å) and 9 Ta (7 at 3.10 to 3.14 and 2 at 3.56 Å)", "C": "5 Ta at 2.12 to 2.29 Å and 1 Y at 2.41 Å"}, "lowest_mixture_of_other_formulas": [{"formula": "Ta4C3", "space_group": "R-3m", "share_of_atoms": 0.556, "formation_energy_eV_per_atom": -0.715, "structure_is_from": "our own calculations"}, {"formula": "YTa2C3", "space_group": "P-3m1", "share_of_atoms": 0.286, "formation_energy_eV_per_atom": -0.668, "structure_is_from": "our own calculations"}, {"formula": "Y2TaC2", "space_group": "C2/c", "share_of_atoms": 0.159, "formation_energy_eV_per_atom": -0.568, "structure_is_by_analogy": true}], "energy_above_that_mixture_meV_per_atom": -4}, "notes_on_the_results": {"notes": ["Through its 4 C, Y shares edges with 4 Ta, and corners with 12 Ta. Through its 5 C, Ta shares edges with 1 Y and 7 Ta, and corners with 3 Y and 6 Ta (Ta–C–Ta 102 to 174°).", "The relaxed crystal is itself among the listed phases, one built by analogy with a form of ScTa₄C₄.", "No lower state came from starting with parallel spins."]}, "run_times": {"relaxation_and_ground_state": ["The learned potential PET-MAD, first guess at the structure, which DFT may not use (9 atoms): 11 s on 4 vCPUs (AMD EPYC).", "r²SCAN single point, 5 runs (9 atoms): from 5 s (81 k-points, spin-polarised) to 11 s (256 k-points, spin-polarised, light settings) on 4 vCPUs (AMD EPYC), summing to 39 s.", "r²SCAN relaxation, 2 runs (9 atoms): 7 s (320 k-points, 6 steps) and 11 s (768 k-points, 4 steps) on 16 vCPUs (AMD EPYC).", "r²SCAN single point with band energies (9 atoms, 360 k-points, bands at 282 k-points): 9 s on 16 vCPUs (AMD EPYC).", "r²SCAN single point with density of states (9 atoms, 192 k-points, 1,536-point k-mesh for the density of states): 9 s on 16 vCPUs (AMD EPYC).", "r²SCAN+SOC single point with density of states (9 atoms, 192 k-points, 1,536-point k-mesh for the density of states): 22 s on 16 vCPUs (AMD EPYC).", "Together these used 19 vCPU-minutes."]}}